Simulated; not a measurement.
{"formula": "Ca(OH)I", "space_group": "C2/m", "property": "relaxed structure and formation energy", "method": {"name": "r²SCAN+rVV10", "program": "dft"}, "notes": ["The values with spin–orbit coupling rest on a further run, with no atom moved. All the others leave it out.", "The hull is built from a list of measured and predicted phases of these elements, in the same method. Most of those were relaxed by a learned potential and then loosely by DFT, which in a few left the potential's cell as it was.", "The formation energy leaves out zero-point energy, which matters with so much hydrogen.", "The formation energy is relative to fcc Ca, O₂ molecules, H₂ molecules and solid I₂.", "Our list of phases has no other structure of this formula, so none was compared.", "The gap in r²SCAN+rVV10 is typically 20 to 30% too narrow, by our tests."], "values": {"formation_energy_eV_per_atom": -2.033, "energy_above_hull_meV_per_atom": 0, "cohesive_energy_eV_per_atom": 4.25, "band_gap_eV": 4.5, "gap_is_direct": false, "least_direct_gap_eV": 4.63, "density_g_per_cm3": 3.71, "volume_Å3_per_atom": 20.58, "magnetic_order": "none", "formation_energy_with_spin_orbit_eV_per_atom": -2.026, "band_gap_with_spin_orbit_eV": 4.4, "least_direct_gap_with_spin_orbit_eV": 4.45, "dimensions_of_bonding": 3, "is_polar": false, "nearest_neighbours_Å": {"O–H": 0.97, "Ca–O": 2.32, "H–I": 2.94}, "neighbours": {"Ca": "3 O at 2.32 Å and 4 I (1 at 3.21, 2 at 3.30 and 1 at 3.51 Å)", "O": "1 H at 0.97 Å and 3 Ca at 2.32 Å", "H": "1 O at 0.97 Å, facing 2 I at 2.94 Å (O–H···I 129°)", "I": "2 H at 2.94 Å (bonded to other atoms) and 4 Ca (1 at 3.21, 2 at 3.30 and 1 at 3.51 Å)"}, "shortest_distances_of_other_pairs_Å": {"Ca–Ca": 3.53}, "lowest_mixture_of_other_formulas": [{"formula": "Ca(OH)2", "space_group": "P-3m1", "share_of_atoms": 0.625, "formation_energy_eV_per_atom": -2.052, "structure_is_from": "the Materials Project"}, {"formula": "CaI2", "space_group": "P-3m1", "share_of_atoms": 0.375, "formation_energy_eV_per_atom": -1.849, "structure_is_from": "the Materials Project"}], "energy_above_that_mixture_meV_per_atom": -57}, "structure": {"cell": {"a": 11.903, "b": 4.137, "c": 7.06, "beta": 108.7}, "sites": [["Ca", "4i", 0.2083, 0, 0.2857], ["O", "4i", 0.3373, 0, 0.6109], ["H", "4i", 0.4211, 0, 0.6266], ["I", "4i", 0.0995, 0, 0.8066]], "relaxed_in": "r²SCAN+rVV10", "before_relaxation": {"source": "a calculated one, made by putting other elements into a structure from the Materials Project or the Crystallography Open Database and relaxing it with the learned potential PET-OMat", "space_group": "C2/m", "cell": {"a": 12.43, "b": 4.132, "c": 7.233, "beta": 109.97}, "sites": [["Ca", "4i", 0.2221, 0, 0.2867], ["O", "4i", 0.3333, 0, 0.6206], ["H", "4i", 0.4165, 0, 0.6528], ["I", "4i", 0.0974, 0, 0.8107]]}}, "notes_on_the_results": {"notes": ["DFT reaches this structure both by itself and after a learned potential has taken the relaxation's first steps. No distortion of lower symmetry was looked for, except any that an order of spins or orbitals brings, so the crystal may be unstable against one.", "Through its 3 O and 4 I, Ca shares edges with 7 Ca, and corners with 4 Ca.", "The crystal's strongest bonds, judged by their lengths, formed layers before its relaxation, and now form a three-dimensional network. A bond that joins them, Ca–I, has shortened from 3.79 to 3.51 Å.", "The relaxed crystal is itself among the listed phases, one from OQMD.", "No moments survive from a start with parallel spins.", "The band gap is indirect, from the zone-boundary point k = (1, 0, 0) to Γ. The least direct gap lies at Γ. Here k is in the reciprocal axes of the conventional cell."], "on_the_method": {"known_error": "On compounds with a large volume per atom in our tests, it missed measured formation enthalpies by 0.06 eV per atom and volumes by 1.7% on average. Its competing phases and elements may have used any of our builds. Put on one zero, their energies agreed within 0.13 meV per atom in nine of ten, but about one magnetic run in fifty ended in another state."}}, "run_times": {"relaxation_and_ground_state": ["r²SCAN+rVV10 single point, 4 runs (8 atoms): from 5 s (36 k-points) to 14 s (240 k-points) on 4 vCPUs (AMD EPYC), summing to 43 s.", "r²SCAN+rVV10 relaxation (8 atoms, 72 k-points, 5 steps): 7 s on 16 vCPUs (AMD EPYC).", "r²SCAN+rVV10 relaxation (8 atoms, 36 k-points, 6 steps): 13 s on 4 vCPUs (AMD EPYC).", "r²SCAN+rVV10 single point with band energies (8 atoms, 72 k-points, bands at 106 k-points): 7 s on 16 vCPUs (AMD EPYC).", "r²SCAN+rVV10 single point with band energies (8 atoms, 72 k-points, bands at 10 k-points): 6 s on 4 vCPUs (AMD EPYC).", "r²SCAN+rVV10+SOC single point with band energies (8 atoms, 36 k-points, bands at 12 k-points): 5 s on 16 vCPUs (AMD EPYC).", "Together these used 9.2 vCPU-minutes."]}}